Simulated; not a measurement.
{"formula": "Ba2CuTeO6", "space_group": "C2/m", "property": "the optical frequencies, with the atoms that move in each", "method": {"name": "lattice dynamics at Γ, starting from the crystal as relaxed in MS2", "program": "VASP 6.6.1", "run_in": "MS2", "as_run": ["VASP calculated the vibrations at Γ from displacements in MS2, for the relaxed crystal, in its magnetic order and averaged over that order's domains."], "in_general": "The harmonic frequencies at the zone centre of the primitive cell are calculated in the ground state's own method and magnetic order, for a metal or an insulator. They leave out the longitudinal shift, anharmonicity and the rest of the zone, so they can't show that a crystal is stable. Against 15 or more crystals' measurements, r²SCAN's and HSE06's highest frequency was typically 2 or 3% off, more if soft. Our DFT code gives the force constants, or VASP the forces on displaced atoms, from which our own scripts take them. The scripts impose the crystal's symmetry and the acoustic sum rule, and find the modes."}, "notes": ["VASP calculated the vibrations at Γ from displacements in MS2, for the relaxed crystal, in its magnetic order and averaged over that order's domains."], "structure": {"cell": {"a": 10.288, "b": 5.715, "c": 10.148, "beta": 107.6}, "sites": [["Ba", "4i", 0.1295, 0, 0.3814], ["Ba", "4i", 0.2856, 0, 0.8544], ["Cu", "4i", 0.4065, 0, 0.2162], ["Te", "2a", 0, 0, 0], ["Te", "2d", 0, 0.5, 0.5], ["O", "4i", 0.1743, 0, 0.1383], ["O", "4i", 0.3623, 0, 0.5938], ["O", "8j", 0.0678, 0.2428, 0.9016], ["O", "8j", 0.1013, 0.2706, 0.633]], "relaxed_in": "MS2", "starting_structure": "a calculated one from the Open Quantum Materials Database"}, "values": {"lowest_optical_vibration_at_Γ_in_cm⁻¹": 58, "highest_vibration_at_Γ_without_the_longitudinal_shift_in_cm⁻¹": 688}, "notes_on_the_results": {"notes": ["Optical vibrations at Γ in cm⁻¹, each with the element that has the largest share of its kinetic energy: 58 (57% Ba), 61 (81% O), 63 (64% Ba), 63 (51% Ba), 86 (87% Ba), 87 (82% O), 87 (82% Ba), 90 (91% Ba), 96 (77% Ba), 99 (68% Ba), 113 (99% Ba), 118 (87% Ba), 118 (43% Ba), 124 (57% Ba), 131 (59% Cu), 135 (44% Cu), 138 (43% Ba), 141 (37% Te), 149 (40% Cu), 151 (78% O), 168 (80% O), 186 (62% O), 192 (69% Te), 197 (77% O), 229 (84% O), 236 (90% O), 249 (68% O), 256 (72% Cu), 256 (78% O), 259 (51% Cu), 279 (60% O), 311 (92% O), 324 (62% O), 337 (58% O), 339 (100% O), 347 (88% O), 352 (57% O), 353 (100% O), 381 (70% O), 385 (100% O), 385 (99% O), 389 (78% O), 393 (99% O), 442 (85% O), 475 (94% O), 558 (98% O), 567 (100% O), 579 (100% O), 579 (100% O), 585 (86% O), 600 (92% O), 603 (86% O), 627 (88% O), 635 (92% O), 659 (100% O), 688 (86% O), 688 (99% O). In a polar crystal these are the transverse frequencies.", "Each element's frequency in cm⁻¹, if one of its atoms moved in every primitive cell, all in step, with the other atoms held, as a root mean square over sites and directions: Ba 102, Cu 219, Te 303 and O 421. The root mean square of all the frequencies at Γ, with the three acoustic ones as zero, is 350 cm⁻¹."]}, "run_times": {"this_calculation": ["VASP, MS2 forces in one displaced cell for Γ phonons, 66 runs (40 atoms, 32 k-points, spin-polarised): 28 min to 1.8 h each on 16 vCPUs, summing to 51 h."]}}